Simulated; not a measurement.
{"formula": "SrSb2O6", "space_group": "P-31m", "property": "electric field gradients and quadrupole couplings", "method": {"name": "r²SCAN", "program": "dft", "known_error": "In our tests on 74 crystals, 83 quadrupole couplings of various elements lay typically 10% from the measured ones, and within 25% four times in five, though small ones can be far off."}, "notes": ["The gradients are for atoms at rest. Vzz is the tensor's principal value of largest size. A coupling is the size of eQVzz/h, for the isotope's tabulated quadrupole moment Q (Stone, IAEA, INDC(NDS)-0833, 2021).", "Spin–orbit coupling is left out, which can move the gradients at and beside Sb. In our tests it moved some heavy elements' by next to nothing, and Bi's in Bi₂Se₃ by over half.", "The remaining notes are on the crystal's structure and ground state.", "The gap in r²SCAN is typically 20 to 30% too narrow, by our tests."], "caution": "Some of these results are doubtful; see the notes after them.", "structure": {"cell": {"a": 5.291, "c": 5.397}, "sites": [["Sr", "1a", 0, 0, 0], ["Sb", "2d", "1/3", "2/3", 0.5], ["O", "6k", 0.3771, 0, 0.295]], "relaxed_in": "r²SCAN", "starting_structure": "a measured one from the Crystallography Open Database"}, "values": {"sites": {"Sr": {"Vzz_1e21_V_per_m2": -3.77, "asymmetry": 0.0, "isotope": "87Sr", "quadrupole_coupling_size_MHz": 27.8, "highest_NQR_line_MHz": 4.64}, "Sb": {"Vzz_1e21_V_per_m2": 4.0, "asymmetry": 0.0, "Vzz_axis": "along c", "isotope": "121Sb", "quadrupole_coupling_size_MHz": 52.5, "highest_NQR_line_MHz": 15.7}, "O": {"Vzz_1e21_V_per_m2": -8.64, "asymmetry": 0.93, "isotope": "17O", "quadrupole_coupling_size_MHz": 5.35, "highest_NQR_line_MHz": 1.43}}}, "ground_state": {"method": "r²SCAN", "program": "dft", "energy_above_hull_meV_per_atom": 0, "magnetic_order": "none"}, "notes_on_the_results": {"notes": ["By Löwdin's projections, Sb's p orbital along the axis of Vzz holds 0.57 electrons, and the two across it 0.59 each on average. These counts move charge from anions to cations, so they compare only between sites with like neighbours, and to about 0.03 electron. So small an imbalance says little about the gradient.", "Where the asymmetry is near 1, Vzz's sign and axis say little."]}, "run_times": {"this_property": ["r²SCAN single point with electric field gradients (9 atoms, 7×7×7 k-mesh): 7 s on 4 vCPUs (AMD EPYC).", "r²SCAN single point (9 atoms, 7×7×7 k-mesh): 9 s on 4 vCPUs (AMD EPYC).", "Together these used 64 vCPU-seconds."]}}